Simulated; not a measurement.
{"formula": "Ba6AgSb2I3", "space_group": "C2/m", "property": "band gap", "method": {"name": "HSE06, without phonons or spin–orbit coupling", "program": "dft", "known_error": "In our tests HSE06 left no gap in two magnets that are measured to have one of about 1 eV or more."}, "notes": ["The calculation keeps the crystal's symmetry, so it could miss a gap that needs orbitals or charges to order, or atoms to pair.", "The remaining notes are on the crystal's structure and ground state.", "r²SCAN+rVV10 can give a metal moments that are too large, or that the real one lacks, and can choose the wrong order."], "caution": "Some of these results are doubtful; see the notes after them.", "structure": {"cell": {"a": 8.492, "b": 14.763, "c": 8.804, "beta": 109.02}, "sites": [["Ba", "4i", 0.2581, 0, 0.7691], ["Ba", "8j", 0.242, 0.1672, 0.2265], ["Ag", "2a", 0, 0, 0], ["Sb", "4g", 0, 0.3344, 0], ["I", "2d", 0, 0.5, 0.5], ["I", "4h", 0, 0.1711, 0.5]], "relaxed_in": "r²SCAN+rVV10", "starting_structure": "a calculated one from the Alexandria database"}, "values": {"band_gap_eV": 0.0, "sizes_of_the_largest_moments_within_atomic_spheres_μB": {"Ag": 0.13}}, "ground_state": {"method": "r²SCAN+rVV10", "program": "dft", "energy_above_hull_meV_per_atom": 51, "band_gap_eV": 0.0, "band_gap_with_spin_orbit_eV": 0.0, "magnetic_order": "ferromagnetic", "kind_of_order_is_decided_in_this_method": false}, "notes_on_the_results": {"notes": ["It isn't counted as a half-metal in HSE06: the minority spin has a gap of 1.58 eV, but the Fermi level lies at or beyond its upper edge.", "HSE06's run for the gap ends with other moments than the ground state's: the net moment per formula unit goes from 0.93 to 1.72 μB.", "The remaining notes are on the crystal's structure and ground state.", "The magnetic order is undecided, since a rougher run with opposed spins, which are slight within the atomic spheres, ended near or below parallel spins and wasn't followed up."]}, "run_times": {"this_property": ["HSE06 single point with band energies (12 atoms, 36 k-points, bands at 10 k-points, spin-polarised): 2.5 min on 32 vCPUs (Intel Xeon).", "PBEsol+U single point (12 atoms, 5 k-points, spin-polarised): 11 s on 4 vCPUs (Intel Xeon).", "HSE06 single point (12 atoms, 36 k-points, spin-polarised): 93 s on 32 vCPUs (Intel Xeon).", "Together these used 2.2 vCPU-hours."]}}